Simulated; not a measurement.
{"formula": "ScCo2CP", "space_group": "Cmcm", "property": "surface energy and work function", "of": {"face": "(1 1 2)", "termination": "Co, with P at 0.08 Å beneath it as cut"}, "method": {"name": "r²SCAN on a slab", "program": "dft", "known_error": "In our r²SCAN tests on four faces of Fe and Ni, work functions were 0.25 to 1.0 eV too low, and Fe's mean surface energy matched measurement; other magnets' are untested."}, "notes": ["The slab was started in the crystal's magnetic order, and no other was tried at the face.", "The surface stress is rough: in our test on one face of a metal, it went from 0.8 to 1.9 N/m with the mesh and the thickness.", "The slab is bare and stoichiometric. A learned potential (PET-OMat) chose its cut and starting positions, from which r²SCAN relaxed it. A reconstruction may have been missed, and no other thickness was tried.", "The remaining notes are on the crystal's structure and ground state.", "r²SCAN puts the magnetic metals Cr, Fe and Co too low in energy beside many of their compounds, so one that has been made can seem unstable, most of all where that element is among its competing phases."], "caution": "Some of these results are doubtful; see the notes after them.", "structure": {"cell": {"a": 3.461, "b": 10.409, "c": 6.409}, "sites": [["Sc", "4c", 0, 0.4643, 0.25], ["Co", "8f", 0, 0.1651, 0.053], ["C", "4a", 0, 0, 0], ["P", "4c", 0, 0.7339, 0.25]], "relaxed_in": "r²SCAN", "starting_structure": "a calculated one, made by putting other elements into a structure from the Materials Project or the Crystallography Open Database and relaxing it with the learned potential PET-OMat", "slab": {"atoms": 50, "thickness_A": 11.5, "surface_cell": {"a": 5.48, "b": 9.43, "gamma": 76.6}}}, "values": {"surface_energy_J_per_m2": 1.57, "work_function_eV": 4.37, "tensile_surface_stress_averaged_over_directions_N_per_m": 2.1, "outer_atoms_move_out_from_slab_middle_A": {"Co": -0.24}}, "ground_state": {"method": "r²SCAN", "program": "dft", "energy_above_hull_meV_per_atom": 50, "magnetic_order": "ferromagnetic", "kind_of_order_is_decided_in_this_method": false}, "notes_on_the_results": {"notes": ["Those differ slightly, which adds to the error of any difference between the runs, and can by itself fail a check.", "The cut breaks 15.9 Sc–Co (2.93 to 2.99 Å), 11.9 Co–P (2.21 to 2.26 Å), 7.9 Co–Co (2.53 to 2.56 Å), 7.9 Sc–C (2.39 Å), 7.9 Sc–Sc (3.29 to 3.46 Å) and 4.0 Sc–P (2.96 Å) bonds per nm², for the two new faces together.", "The remaining notes are on the crystal's structure and ground state.", "The magnetic order is undecided, since the lowest states are too close to rank with confidence. DFT often gives a metal weak moments that the real one lacks, so this one's may not be real."]}, "run_times": {"this_property": ["The learned potential PET-OMat, first guess at the structure, which DFT may not use (10 atoms): 11 s on 4 vCPUs (AMD EPYC).", "The learned potential PET-OMat, screening and relaxations of candidate slabs, 3 runs (at most 96 atoms): from 34 s (1 face) to 2.3 min (13 faces) on 16 vCPUs (Intel Xeon), summing to 3.9 min.", "r²SCAN relaxation in a fixed cell, 3 runs (spin-polarised, cell with vacuum, 5 steps): from 2.9 min (60 atoms, 24 k-points) to 5.4 min (50 atoms, 28 k-points) on 16 vCPUs (Intel Xeon), summing to 13 min.", "r²SCAN single point, 8 runs (spin-polarised): from 55 s (10 atoms, 1,740 k-points) to 8.9 min (50 atoms, 60 k-points, cell with vacuum) on 16 vCPUs, summing to 30 min.", "r²SCAN relaxation in a fixed cell (20 atoms, 121 k-points, spin-polarised, cell with vacuum, 5 steps): 14 min on 16 vCPUs (Intel Xeon).", "Together these used 16 vCPU-hours.", "These runs were for 4 cuts of its faces together."]}}